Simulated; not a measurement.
{"formula": "Li5VO(PO4)2", "space_group": "Ibam", "property": "band gap and magnetic moments under pressure", "method": {"name": "r²SCAN+U (U = 1 eV on V), from cells of slightly less and more volume with the shape and atoms relaxed, at 0 K", "program": "dft", "known_error": "In our tests of r²SCAN on nine mostly stiff crystals without moments, the gap's dE/d ln V was on average 1.0 eV from the measured one and its dE/dP 7 meV per GPa, though a soft crystal's error per GPa can be many times that, and those tests say nothing of a magnet's slopes."}, "notes": ["The remaining notes are on the crystal's structure and ground state.", "In our tests on oxides, the gap in r²SCAN with a U missed measured ones by 0.5 eV on average, and was about as often too wide as too narrow.", "r²SCAN+U can choose the wrong magnetic order, or give one to a crystal that really has none.", "With a U, an order of the d orbitals can distort a crystal far more than it really does."], "caution": "Some of these results are doubtful; see the notes after them.", "values": {"gap_slope_with_pressure_meV_per_GPa": -12.9, "gap_slope_with_log_volume_eV": 1.15, "least_direct_gap_slope_with_log_volume_eV": 1.17, "log_moment_slope_with_log_volume": 0.06, "hydrostatic_bulk_modulus_GPa": 88.9}, "structure": {"cell": {"a": 9.172, "b": 9.192, "c": 7.879}, "sites": [["Li", "4a", 0, 0, 0.25], ["Li", "8f", 0.2752, 0, 0.25], ["Li", "8g", 0, 0.2758, 0.25], ["V", "4d", 0.5, 0, 0], ["P", "8j", 0.2086, 0.2083, 0], ["O", "4b", 0.5, 0, 0.25], ["O", "8j", 0.1237, 0.6807, 0], ["O", "8j", 0.1855, 0.375, 0], ["O", "16k", 0.141, 0.1411, 0.1599]], "relaxed_in": "r²SCAN+U (U = 1 eV on V)", "starting_structure": "a calculated one from the Materials Project"}, "ground_state": {"method": "r²SCAN+U", "program": "dft", "energy_above_hull_meV_per_atom": 50, "band_gap_eV": 1.42, "magnetic_order": "ferromagnetic", "kind_of_order_is_decided_in_this_method": false}, "notes_on_the_results": {"notes": ["With 2% less and more volume (steps of 0.02 in ln V), and the shape and atoms relaxed, in the same magnetic order, the pressure changes by +1.85 and −1.70 GPa, which is a bulk modulus of 88.9 GPa. Each 1% of volume changes a by 0.30%, b by 0.33% and c by 0.37%.", "The r²SCAN+U gap changes by −24 meV when squeezed and by +22 meV when stretched, so dE/d ln V is 1.15 eV and dE/dP is −12.9 meV per GPa.", "The gap stays direct, so the least direct gap has nearly the same slope.", "The integral of the spin density's size, which is 0.13 μB per atom, changes by −0.11% when squeezed and by +0.13% when stretched, so d ln m/d ln V is 0.06. The net moment doesn't change.", "Its elastic constants didn't settle whether the structure is mechanically stable, and these results are for it with its symmetry kept.", "The remaining notes are on the crystal's structure and ground state.", "The crystal's structure is within 0.1 Å of space group I4/mcm.", "The crystal's relaxation began in space group I4/mcm with 34 atoms in the primitive cell, and didn't keep that symmetry.", "The magnetic order is undecided, since the lowest states are too close to rank with confidence."]}, "run_times": {"this_property": ["r²SCAN+U relaxation in a fixed cell, 6 runs (34 atoms, 108 k-points, spin-polarised): from 21 s (1 step) to 75 s (7 steps) on 16 vCPUs (AMD EPYC), summing to 4.1 min.", "r²SCAN+U single point with band energies, 3 runs (34 atoms, 108 k-points, spin-polarised): from 17 s (bands at 23 k-points) to 24 s (bands at 24 k-points) on 16 vCPUs (AMD EPYC), summing to 60 s.", "Together these used 82 vCPU-minutes."]}}